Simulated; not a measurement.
{"material": "amorphous Hf₀.₈Al₀.₂O₁.₃₈N₀.₃₅ on monolayer WSe₂", "family": "amorphous insulators on monolayer channels", "design": {"channel": "WSe2", "host": "Hf", "guest": "Al", "share": 0.2, "nitrogen": 0.2}, "what": "one periodic stack of amorphous Hf₀.₈Al₀.₂O₁.₃₈N₀.₃₅ and monolayer WSe₂, with two interfaces", "formula": "Al9Hf37W12H8N17O66Se24", "method": "A stack is periodic, with one perfect trigonal prismatic sheet of 12 formula units between the two faces of a film of the insulator. The film was melted and quenched alone by the learned potential PET-MAD, with every mass set to 25 u, and four hydrogens on each face, which extra anions balance (two H₂O in an oxide). Restraints kept it within 21 Å, the anions apart, and each hydrogen on an anion near its face. That potential, with D3's dispersion, laid the sheet on the film and set the stack's height. Then r²SCAN+rVV10 relaxed its atoms for up to about eight steps at Γ, and r²SCAN at one other k-point lined up the sheet and the film's middle by the potentials at their atoms. The insulator's edges are medians over 6 cells of the glass alone, which PET-MAD quenched and r²SCAN relaxed. They are from PBE0 with 1/ε∞ of exact exchange, in one snapshot of PET-MAD's zero-point and 300 K vibrations. The sheet is cut from the 2H crystal, as r²SCAN+rVV10 relaxes that. Its edges are the free sheet's in HSE06, each moved as spin–orbit coupling moves r²SCAN's. The code is our DFT code, but for the crystal, the spin–orbit shifts and the glass's ε∞, which are VASP's.", "check_against_measurements": {"summary": "This method failed its check, against 20 barriers for holes by photoemission on MoS₂ and WS₂ of one or more layers. A change of insulator was 1.31 eV off (root mean square), where 0.5 was allowed and predicting no change gives 1.28. The values were 1.0 eV off, and the worst, one each of TiO₂ and ZnO, 2.5 eV. Three changes of channel on silica were 0.95 eV off, against 0.57. Six conduction edges by internal photoemission were from 0.4 eV too low to 1.4 eV too high. These figures are from before hydrogen was tethered to the anions in the melt. The channel's gap, which the barrier for electrons subtracts, is unchecked, as are the density, the permittivity and the bonds.", "properties": {}}, "caveats": ["The barriers rest on the dipoles of the film's faces, which the potential and the assumed amount of hydrogen set, and the standard errors leave that out. The potential feels no long-range field, and nothing keeps a film unpolarised. So a stack's barriers are for the film's middle, between faces whose own can differ by 2 eV. An insulator that is grown on a sheet may meet it quite differently, and its screening of the sheet's gap isn't included.", "A stack has a gap if r²SCAN gives it over 0.3 eV at its one k-point. The others are averaged in, and the mean is unsound if they are the majority.", "By our own rule, a cell is partly crystallised if its cations' strongest Bragg peak is over half a perfect crystal's. Glassy ones have 0.15 to 0.4 of it, and some lie between.", "The hybrid's gaps of these glasses can miss those of real films by about 2 eV either way. Silica's is 9.9 eV against a measured 8.9 (Afanas'ev and Stesmans, 2000).", "The quick quench leaves defects in some films, such as molecules of water, or silicon with under four anions."], "this_stack": {"electron_barrier_ev": 0.922, "hole_barrier_ev": 2.186, "r2scan_gap_at_one_k_point_ev": 2.28}, "mean_of_all_stacks": {"electron_barrier_ev": 1.366, "hole_barrier_ev": 1.744, "percent_with_a_gap": 100.0}, "partly_crystallised": false, "strongest_bragg_peak_of_the_cations": 0.232, "closest_pair_across_without_hydrogen": {"atoms": "Se–O", "angstrom": 2.93}, "hydrogens_on_no_anion": 0, "oxygens_with_two_or_more_hydrogens": 0, "quench_ps": 14.7, "structure_from_learned_potential": {"lattice_angstrom": [[11.424, 0.0, 0.0], [-5.712, 9.894, 0.0], [0.0, 0.0, 24.695]], "sites_fractional": [["W", 0.1519, 0.6656, 0.0583], ["Se", 0.8184, 0.331, 0.9907], ["Se", 0.8167, 0.3308, 0.1245], ["W", 0.3186, 0.9978, 0.0583], ["Se", 0.9857, 0.6648, 0.9906], ["Se", 0.9852, 0.6646, 0.1258], ["W", 0.151, 0.1633, 0.0595], ["Se", 0.8187, 0.8307, 0.9907], ["Se", 0.8184, 0.831, 0.1254], ["W", 0.3191, 0.498, 0.0592], ["Se", 0.9856, 0.1643, 0.9914], ["Se", 0.9838, 0.165, 0.1249], ["W", 0.4852, 0.831, 0.0581], ["Se", 0.1532, 0.4987, 0.9916], ["Se", 0.1516, 0.4987, 0.1254], ["W", 0.4841, 0.33, 0.0588], ["Se", 0.1519, 0.9984, 0.9913], ["Se", 0.1516, 0.9965, 0.1263], ["W", 0.652, 0.6646, 0.0583], ["Se", 0.3155, 0.3293, 0.9932], ["Se", 0.3185, 0.3311, 0.1268], ["W", 0.8176, 0.9969, 0.0579], ["Se", 0.4848, 0.6631, 0.9909], ["Se", 0.4862, 0.6655, 0.1259], ["W", 0.6503, 0.1633, 0.0578], ["Se", 0.3186, 0.8314, 0.9907], ["Se", 0.3189, 0.8313, 0.1254], ["W", 0.8191, 0.4987, 0.058], ["Se", 0.4842, 0.1648, 0.9904], ["Se", 0.485, 0.1636, 0.1259], ["W", 0.9853, 0.8309, 0.0583], ["Se", 0.6515, 0.4971, 0.9914], ["Se", 0.652, 0.498, 0.1256], ["W", 0.9848, 0.3317, 0.0579], ["Se", 0.6516, 0.9973, 0.9904], ["Se", 0.6518, 0.9977, 0.1253], ["Hf", 0.8328, 0.1435, 0.2904], ["Hf", 0.5964, 0.1621, 0.8135], ["Hf", 0.7837, 0.5699, 0.6672], ["Hf", 0.7077, 0.0821, 0.628], ["N", 0.0874, 0.7998, 0.7516], ["O", 0.5627, 0.2704, 0.7545], ["O", 0.3724, 0.2674, 0.4465], ["Hf", 0.4241, 0.3067, 0.8212], ["O", 0.6044, 0.7314, 0.5642], ["O", 0.5391, 0.4729, 0.347], ["O", 0.1873, 0.9339, 0.5379], ["Al", 0.2138, 0.9983, 0.3776], ["Al", 0.9465, 0.2759, 0.8219], ["O", 0.8959, 0.6253, 0.8377], ["Hf", 0.0198, 0.1774, 0.5344], ["O", 0.0277, 0.6068, 0.2946], ["Hf", 0.3275, 0.5917, 0.3783], ["N", 0.8094, 0.2904, 0.7896], ["Hf", 0.2375, 0.9476, 0.802], ["O", 0.351, 0.8628, 0.5239], ["O", 0.9065, 0.1023, 0.8173], ["Hf", 0.2517, 0.4782, 0.7395], ["N", 0.8087, 0.5725, 0.3959], ["O", 0.909, 0.9401, 0.7416], ["O", 0.4051, 0.1168, 0.84], ["O", 0.6047, 0.4888, 0.813], ["O", 0.9121, 0.3935, 0.4403], ["O", 0.9321, 0.7741, 0.6516], ["O", 0.1591, 0.1446, 0.4939], ["Hf", 0.3458, 0.9612, 0.5953], ["Hf", 0.8338, 0.4033, 0.5672], ["O", 0.3791, 0.6532, 0.621], ["O", 0.0901, 0.48, 0.6703], ["N", 0.8845, 0.5013, 0.7165], ["O", 0.2715, 0.1328, 0.7581], ["N", 0.0703, 0.3272, 0.764], ["O", 0.3684, 0.1169, 0.3353], ["Hf", 0.5732, 0.7467, 0.6474], ["O", 0.4337, 0.2876, 0.6471], ["Hf", 0.2335, 0.2193, 0.6348], ["O", 0.3528, 0.85, 0.2626], ["N", 0.7587, 0.7843, 0.4403], ["Hf", 0.0931, 0.6706, 0.6976], ["O", 0.2513, 0.6673, 0.7327], ["O", 0.0182, 0.3436, 0.8837], ["O", 0.2683, 0.404, 0.6667], ["Hf", 0.7448, 0.9632, 0.7726], ["O", 0.7678, 0.472, 0.4995], ["O", 0.0467, 0.0681, 0.5948], ["O", 0.7822, 0.1071, 0.706], ["O", 0.6644, 0.2021, 0.5507], ["Hf", 0.8766, 0.6826, 0.4727], ["N", 0.8173, 0.0397, 0.3628], ["Hf", 0.4105, 0.8071, 0.7804], ["Hf", 0.9288, 0.9447, 0.3969], ["O", 0.6062, 0.6069, 0.6777], ["O", 0.2249, 0.5806, 0.3096], ["O", 0.2968, 0.8256, 0.8337], ["Hf", 0.9682, 0.7114, 0.3509], ["O", 0.7738, 0.6349, 0.7447], ["Al", 0.6782, 0.0779, 0.5106], ["O", 0.1942, 0.7839, 0.6278], ["N", 0.0395, 0.833, 0.4206], ["N", 0.809, 0.0727, 0.5549], ["O", 0.3022, 0.0128, 0.4392], ["O", 0.398, 0.9769, 0.7443], ["N", 0.9782, 0.3391, 0.2404], ["O", 0.5243, 0.1162, 0.6406], ["Hf", 0.4422, 0.7567, 0.5421], ["Hf", 0.0828, 0.1283, 0.7775], ["Hf", 0.944, 0.9547, 0.6602], ["O", 0.8276, 0.2857, 0.6344], ["N", 0.8774, 0.021, 0.2489], ["Hf", 0.5765, 0.6098, 0.7654], ["O", 0.5753, 0.8212, 0.7228], ["Al", 0.2086, 0.7332, 0.2956], ["Hf", 0.9217, 0.7832, 0.7948], ["N", 0.0417, 0.6563, 0.507], ["Hf", 0.6822, 0.6564, 0.3723], ["N", 0.8563, 0.7953, 0.3333], ["O", 0.4117, 0.6322, 0.7919], ["O", 0.7613, 0.9177, 0.6403], ["N", 0.7194, 0.7873, 0.8128], ["Hf", 0.4726, 0.295, 0.3785], ["O", 0.5304, 0.7174, 0.3758], ["O", 0.2771, 0.4088, 0.3946], ["Hf", 0.0964, 0.5089, 0.4813], ["O", 0.7144, 0.1281, 0.4424], ["Al", 0.2925, 0.109, 0.4963], ["N", 0.8812, 0.7869, 0.5402], ["Al", 0.5375, 0.2557, 0.5982], ["O", 0.4315, 0.389, 0.8921], ["Al", 0.0446, 0.4586, 0.2991], ["Al", 0.7692, 0.4146, 0.4324], ["O", 0.0912, 0.1389, 0.6932], ["Hf", 0.412, 0.1399, 0.7046], ["O", 0.4849, 0.9357, 0.3704], ["Hf", 0.2045, 0.8138, 0.4659], ["Hf", 0.6285, 0.9186, 0.4064], ["O", 0.5963, 0.9766, 0.8124], ["O", 0.9337, 0.5767, 0.6116], ["O", 0.2549, 0.0403, 0.6464], ["Hf", 0.0311, 0.7697, 0.5771], ["O", 0.184, 0.8523, 0.3351], ["O", 0.0712, 0.9653, 0.8262], ["O", 0.081, 0.307, 0.461], ["O", 0.9598, 0.3169, 0.343], ["O", 0.682, 0.4136, 0.6108], ["O", 0.2155, 0.2438, 0.8385], ["O", 0.4069, 0.1542, 0.5514], ["O", 0.6288, 0.2894, 0.4], ["O", 0.6526, 0.3206, 0.858], ["O", 0.2681, 0.5753, 0.5283], ["O", 0.1976, 0.3182, 0.5731], ["O", 0.6482, 0.1131, 0.2788], ["O", 0.1336, 0.1031, 0.3848], ["Al", 0.2081, 0.2556, 0.4344], ["N", 0.5911, 0.8911, 0.4873], ["Hf", 0.2009, 0.4816, 0.6064], ["Hf", 0.9023, 0.2132, 0.4161], ["O", 0.011, 0.3905, 0.5528], ["O", 0.3903, 0.4178, 0.7597], ["Hf", 0.763, 0.8701, 0.5188], ["Hf", 0.4616, 0.0126, 0.3054], ["O", 0.9104, 0.052, 0.4637], ["N", 0.2279, 0.6586, 0.4263], ["O", 0.5197, 0.9093, 0.603], ["Hf", 0.9087, 0.3294, 0.7127], ["Hf", 0.771, 0.4638, 0.7977], ["H", 0.0456, 0.319, 0.2213], ["H", 0.9339, 0.362, 0.2093], ["H", 0.8734, 0.9398, 0.2678], ["H", 0.8965, 0.0178, 0.209], ["H", 0.0377, 0.4335, 0.8923], ["H", 0.6868, 0.7767, 0.8519], ["H", 0.5233, 0.4504, 0.9027], ["H", 0.1977, 0.2928, 0.8661]]}, "structure_after_r2scan": {"lattice_angstrom": [[11.424, 0.0, 0.0], [-5.712, 9.894, 0.0], [0.0, 0.0, 24.695]], "sites_fractional": [["W", 0.1086, 0.6988, 0.0553], ["Se", 0.7754, 0.3642, 0.9877], ["Se", 0.775, 0.3632, 0.1234], ["W", 0.2756, 0.0305, 0.0552], ["Se", 0.9414, 0.697, 0.9875], ["Se", 0.9425, 0.6983, 0.1234], ["W", 0.1081, 0.1967, 0.0552], ["Se", 0.7744, 0.8629, 0.9874], ["Se", 0.7743, 0.8627, 0.123], ["W", 0.2751, 0.5302, 0.0556], ["Se", 0.9399, 0.1952, 0.9879], ["Se", 0.9403, 0.1951, 0.1217], ["W", 0.4408, 0.8633, 0.0552], ["Se", 0.1084, 0.5312, 0.9883], ["Se", 0.1087, 0.5318, 0.1227], ["W", 0.4407, 0.363, 0.0557], ["Se", 0.1085, 0.0304, 0.9873], ["Se", 0.1085, 0.03, 0.1227], ["W", 0.608, 0.6974, 0.0556], ["Se", 0.2743, 0.3634, 0.988], ["Se", 0.2739, 0.3631, 0.1234], ["W", 0.7732, 0.0284, 0.0552], ["Se", 0.4413, 0.6964, 0.9876], ["Se", 0.4413, 0.6974, 0.1232], ["W", 0.6084, 0.1972, 0.0555], ["Se", 0.275, 0.8643, 0.9871], ["Se", 0.2752, 0.8643, 0.123], ["W", 0.7766, 0.5307, 0.056], ["Se", 0.4421, 0.1979, 0.9877], ["Se", 0.4416, 0.1966, 0.1232], ["W", 0.9412, 0.8633, 0.0552], ["Se", 0.61, 0.531, 0.9893], ["Se", 0.6083, 0.5304, 0.1233], ["W", 0.9411, 0.3633, 0.0553], ["Se", 0.6075, 0.0305, 0.9874], ["Se", 0.6072, 0.0295, 0.123], ["Hf", 0.8419, 0.1375, 0.2922], ["Hf", 0.6086, 0.1532, 0.8157], ["Hf", 0.7946, 0.5613, 0.6679], ["Hf", 0.7184, 0.0729, 0.6288], ["N", 0.0959, 0.7897, 0.7519], ["O", 0.5747, 0.2587, 0.7556], ["O", 0.3851, 0.2618, 0.4491], ["Hf", 0.4318, 0.2944, 0.8223], ["O", 0.6153, 0.7218, 0.5646], ["O", 0.5502, 0.4619, 0.3502], ["O", 0.2007, 0.9264, 0.5385], ["Al", 0.2259, 0.9899, 0.3791], ["Al", 0.9622, 0.2682, 0.823], ["O", 0.9044, 0.6161, 0.8392], ["Hf", 0.0313, 0.1674, 0.5355], ["O", 0.0403, 0.6003, 0.2952], ["Hf", 0.3407, 0.5844, 0.3788], ["N", 0.8231, 0.2824, 0.7918], ["Hf", 0.2465, 0.9355, 0.8031], ["O", 0.3643, 0.8546, 0.5245], ["O", 0.9171, 0.0926, 0.8185], ["Hf", 0.2621, 0.4687, 0.7398], ["N", 0.8235, 0.5651, 0.3956], ["O", 0.9178, 0.9294, 0.742], ["O", 0.4155, 0.1046, 0.8403], ["O", 0.6117, 0.4764, 0.814], ["O", 0.9238, 0.3845, 0.4416], ["O", 0.9431, 0.7643, 0.6521], ["O", 0.1694, 0.1343, 0.4946], ["Hf", 0.3576, 0.9526, 0.5963], ["Hf", 0.8441, 0.3928, 0.5687], ["O", 0.3906, 0.6433, 0.6222], ["O", 0.101, 0.4685, 0.6718], ["N", 0.8948, 0.4915, 0.7172], ["O", 0.2823, 0.1221, 0.7592], ["N", 0.0818, 0.3151, 0.7636], ["O", 0.3804, 0.1076, 0.3369], ["Hf", 0.5846, 0.7369, 0.6482], ["O", 0.4442, 0.2772, 0.649], ["Hf", 0.245, 0.2102, 0.6355], ["O", 0.3645, 0.8385, 0.2626], ["N", 0.7711, 0.7747, 0.4411], ["Hf", 0.1032, 0.6616, 0.6981], ["O", 0.26, 0.6572, 0.7337], ["O", 0.0505, 0.3397, 0.8819], ["O", 0.2796, 0.3937, 0.6671], ["Hf", 0.7555, 0.9551, 0.7737], ["O", 0.7818, 0.4661, 0.5], ["O", 0.0568, 0.0575, 0.5955], ["O", 0.7934, 0.0966, 0.7066], ["O", 0.6747, 0.1919, 0.5518], ["Hf", 0.8886, 0.6757, 0.4728], ["N", 0.8293, 0.0324, 0.3631], ["Hf", 0.4205, 0.7973, 0.7808], ["Hf", 0.9417, 0.9376, 0.3976], ["O", 0.6179, 0.5978, 0.6781], ["O", 0.235, 0.5703, 0.3108], ["O", 0.3063, 0.8137, 0.8344], ["Hf", 0.9809, 0.7047, 0.3505], ["O", 0.7825, 0.6219, 0.746], ["Al", 0.6879, 0.0682, 0.5112], ["O", 0.2063, 0.7749, 0.6282], ["N", 0.0534, 0.8272, 0.4199], ["N", 0.8212, 0.0663, 0.5553], ["O", 0.3165, 0.0073, 0.4406], ["O", 0.4054, 0.963, 0.7438], ["N", 0.9789, 0.3351, 0.2411], ["O", 0.5359, 0.1071, 0.6417], ["Hf", 0.453, 0.7468, 0.5432], ["Hf", 0.0924, 0.1176, 0.7781], ["Hf", 0.9551, 0.945, 0.6611], ["O", 0.8378, 0.2761, 0.6356], ["N", 0.9056, 0.0332, 0.2473], ["Hf", 0.5859, 0.5982, 0.7663], ["O", 0.5871, 0.8125, 0.7228], ["Al", 0.2211, 0.7235, 0.2965], ["Hf", 0.9297, 0.7729, 0.7958], ["N", 0.0565, 0.6514, 0.507], ["Hf", 0.6949, 0.648, 0.3723], ["N", 0.8673, 0.7871, 0.3338], ["O", 0.4227, 0.6232, 0.7919], ["O", 0.7734, 0.9083, 0.6396], ["N", 0.7286, 0.7762, 0.8129], ["Hf", 0.4828, 0.2838, 0.3809], ["O", 0.5438, 0.7083, 0.3772], ["O", 0.2884, 0.4027, 0.3966], ["Hf", 0.109, 0.501, 0.4822], ["O", 0.7254, 0.1176, 0.4429], ["Al", 0.3041, 0.101, 0.4978], ["N", 0.8942, 0.7789, 0.5405], ["Al", 0.5479, 0.2464, 0.6], ["O", 0.4335, 0.375, 0.8929], ["Al", 0.0547, 0.4507, 0.3002], ["Al", 0.7819, 0.4073, 0.4332], ["O", 0.1032, 0.1282, 0.6937], ["Hf", 0.4221, 0.1285, 0.7063], ["O", 0.4912, 0.9194, 0.3719], ["Hf", 0.2203, 0.8069, 0.4657], ["Hf", 0.6402, 0.9098, 0.4073], ["O", 0.6064, 0.9669, 0.8128], ["O", 0.9451, 0.5673, 0.6121], ["O", 0.2651, 0.0292, 0.6477], ["Hf", 0.044, 0.7609, 0.5774], ["O", 0.2018, 0.8443, 0.3372], ["O", 0.0812, 0.9528, 0.8268], ["O", 0.0922, 0.2982, 0.4623], ["O", 0.9692, 0.3087, 0.344], ["O", 0.6925, 0.4042, 0.6119], ["O", 0.2232, 0.2299, 0.8395], ["O", 0.4176, 0.1475, 0.5531], ["O", 0.6399, 0.2809, 0.4021], ["O", 0.6609, 0.3112, 0.8592], ["O", 0.2789, 0.5655, 0.5299], ["O", 0.2069, 0.3086, 0.574], ["O", 0.6555, 0.1016, 0.2819], ["O", 0.1465, 0.0962, 0.3862], ["Al", 0.2203, 0.2482, 0.4359], ["N", 0.6026, 0.8814, 0.4881], ["Hf", 0.2116, 0.4722, 0.6076], ["Hf", 0.9136, 0.2047, 0.4175], ["O", 0.0226, 0.3851, 0.5542], ["O", 0.3985, 0.4067, 0.7608], ["Hf", 0.7747, 0.8611, 0.5204], ["Hf", 0.4681, 0.9986, 0.3072], ["O", 0.9209, 0.0417, 0.4644], ["N", 0.2412, 0.6496, 0.4277], ["O", 0.5305, 0.8998, 0.6039], ["Hf", 0.9189, 0.3197, 0.714], ["Hf", 0.7815, 0.4546, 0.799], ["H", 0.0418, 0.3154, 0.2185], ["H", 0.9324, 0.364, 0.2133], ["H", 0.8955, 0.9443, 0.2604], ["H", 0.9371, 0.0486, 0.2083], ["H", 0.0773, 0.4308, 0.8919], ["H", 0.699, 0.7698, 0.8524], ["H", 0.5248, 0.4451, 0.9005], ["H", 0.2052, 0.2834, 0.8653]]}, "definitions": "The barrier for holes is the channel's valence edge less the insulator's, and that for electrons is the insulator's conduction edge less the channel's. By our own rule, the glass's valence edge passes over one filled level for every 20 anions, which in oxides usually puts it 0.2 to 0.7 eV under the highest, and with nitrogen can put it further. Its conduction edge passes over up to as many empty levels that are spread over fewer than ten atoms.", "run_times": ["r²SCAN and HSE06 on the channel in our DFT code, 2 runs (3 to 12 atoms): 24 to 45 s each on 16 vCPUs (AMD EPYC, Intel Xeon).", "melt, quench and vibrations of the glass with PET-MAD, 6 runs (109 atoms): 2,021 to 3,197 s each on 4 vCPUs (AMD EPYC).", "r²SCAN relaxation of the glass in our DFT code, 6 runs (109 atoms): 165 to 440 s each on 16 vCPUs (AMD EPYC).", "levels of the glass in our DFT code, once with HSE06 and twice with dielectric-dependent PBE0, 6 runs (109 atoms): 573 to 859 s each on 16 vCPUs (AMD EPYC, Intel Xeon).", "melt and quench of the film with PET-MAD, 16 runs (137 atoms): 1,731 to 6,063 s each on 4 vCPUs (AMD EPYC).", "relaxation of the sheet on the film with PET-MAD and D3, 16 runs (173 atoms): 442 to 648 s each on 4 vCPUs (AMD EPYC).", "r²SCAN+rVV10 relaxation of the stack in our DFT code, 16 runs (173 atoms): 139 to 261 s each on 16 vCPUs (AMD EPYC, Intel Xeon)."]}